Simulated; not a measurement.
{"formula": "Cs2PbGeBr6", "space_group": "Fm-3m", "property": "Bader charges", "method": {"name": "r²SCAN+rVV10, with Bader's analysis of the density", "program": "our DFT code", "known_error": "In our tests on over 100 crystals, our DFT code's and VASP's mean charges of an element differed by 0.01 e in the median, and by about 0.3 e at most, in perchlorates, where our DFT code's match a calculation with all the electrons."}, "notes": ["A Bader charge is not an oxidation state: in a salt it's usually smaller, and in an alloy it also counts how the atoms share the space.", "Our own script averages the atoms' charges, and gives any maximum of the density on a bond between two like atoms of a non-metal or metalloid to those atoms.", "The values leave out spin–orbit coupling.", "The remaining notes are on the crystal's structure and ground state.", "Without spin–orbit coupling, the gap in r²SCAN+rVV10 of a compound of Pb, Bi or Po can be far wider than the real one, as it is in PbTe and Bi₂Te₃.", "With spin–orbit coupling a gap in r²SCAN+rVV10 is usually too narrow, so it needn't be nearer the real one than the gap without."], "values": {"mean_charges_e": {"Cs": 0.88, "Pb": 1.16, "Ge": 1.02, "Br": -0.66}, "mean_basin_volumes_Å3": {"Cs": 42.2, "Pb": 23.8, "Ge": 16.6, "Br": 40.2}}, "structure": {"cell": {"a": 11.365}, "sites": [["Cs", "8c", 0.25, 0.25, 0.25], ["Pb", "4a", 0, 0, 0], ["Ge", "4b", 0.5, 0.5, 0.5], ["Br", "24e", 0.2588, 0, 0]], "relaxed_in": "r²SCAN+rVV10", "starting_structure": "a calculated one from the Alexandria database"}, "ground_state": {"method": "r²SCAN+rVV10", "program": "our DFT code", "energy_above_hull_meV_per_atom": 22, "magnetic_order": "none"}, "run_times": {"this_property": ["Our DFT code, r²SCAN+rVV10 single point with Bader charges (10 atoms, 5×5×5 k-mesh): 21 s on 4 vCPUs (Intel Xeon)."]}}